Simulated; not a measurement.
{"formula": "LaWN3", "space_group": "R3c", "property": "Bader charges", "method": {"name": "r²SCAN, with Bader's analysis of the density", "program": "our DFT code", "known_error": "In our tests on over 100 crystals, our DFT code's and VASP's mean charges of an element differed by 0.01 e in the median, and by about 0.3 e at most, in perchlorates, where our DFT code's match a calculation with all the electrons."}, "notes": ["A Bader charge is not an oxidation state: in a salt it's usually smaller, and in an alloy it also counts how the atoms share the space.", "Our own script averages the atoms' charges, and gives any maximum of the density on a bond between two like atoms of a non-metal or metalloid to those atoms.", "The values leave out spin–orbit coupling.", "The remaining notes are on the crystal's structure and ground state.", "The gap in r²SCAN is typically 20 to 30% too narrow, by our tests."], "values": {"mean_charges_e": {"La": 2.01, "W": 2.58, "N": -1.53}, "mean_basin_volumes_Å3": {"La": 17.8, "W": 9.7, "N": 12.5}}, "structure": {"cell": {"a": 5.681, "c": 13.925}, "sites": [["La", "6a", 0, 0, 0], ["W", "6a", 0, 0, 0.2479], ["N", "18b", 0.0006, 0.4511, 0.0186]], "relaxed_in": "r²SCAN", "starting_structure": "a calculated one from the Materials Project"}, "ground_state": {"method": "r²SCAN", "program": "our DFT code", "energy_above_hull_meV_per_atom": 0, "magnetic_order": "none"}, "run_times": {"this_property": ["Our DFT code, r²SCAN single point with Bader charges (10 atoms, 7×7×7 k-mesh): 17 s on 4 vCPUs (AMD EPYC)."]}}